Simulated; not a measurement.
{"formula": "SrIn2S4", "space_group": "Fddd", "property": "point defect", "of": {"defect": "Sn on In's site", "site": ["In", "32h", 0.1242, 0.2507, 0.488]}, "method": {"name": "r²SCAN+rVV10 supercell at one k-point, searched from several starting structures in PBEsol, corrected for its size, and set against HSE06's band edges", "program": "VASP 6.6.1, with our DFT code for the band edges and the permittivity, and pydefect 0.10.1 for the correction"}, "notes": ["Charges from +1 to −1 were calculated, in a supercell of 56 atoms whose images lie 12.3 Å apart. There, at one mean-value k-point, away from Γ, VASP relaxed twelve defect structures with PBEsol, and then, with r²SCAN+rVV10, the best at each charge that the defect held. A relaxation stops, often at its first step in the second functional, once it is predicted to gain under 4 meV more in the first or 8 meV in the second, and that gain is counted. One that runs out of steps may have up to 50 meV left. The size correction (after Kumagai and Oba) uses a static permittivity of 8.1 to 10.9 by axis. Of two sites it is on the one that is lowest at a charge of +1, by 0.06 eV in PBEsol. Its other charges were started only there, and on another site its levels may differ.", "The remaining notes are on the crystal's structure and ground state.", "The gap in r²SCAN+rVV10 is typically 20 to 30% too narrow, by our tests."], "caution": "Some of these results are doubtful; see the notes after them.", "values": {"host_band_gap_eV": 3.22, "stable_charges": [1, 0, -1], "transition_levels": [{"charges": "+1/0", "above_valence_band_eV": 2.42, "below_conduction_band_eV": 0.8}, {"charges": "0/-1", "above_valence_band_eV": 2.47, "below_conduction_band_eV": 0.75}], "formation_energy_with_fermi_level_at_valence_band_top_eV": {"+1": -1.5, "0": 0.91, "-1": 3.39}, "formation_energy_with_fermi_level_in_mid_gap_eV": 0.11, "growth_for_these_energies": {"favours_the_defect": "most", "chemical_potentials_from_elements_at_0_K_eV": {"Sn": -0.52, "In": -1.19}, "in_equilibrium_with": ["solid SnS from the Materials Project", "solid SrSnS₃ from the Materials Project"]}, "unpaired_electrons": {"+1": 0, "0": 1, "-1": 0}, "capture_of_a_carrier": {"charge_before": 0, "captures": "hole", "zero_phonon_line_eV": 2.42, "relaxation_energy_eV": 0.81, "mean_phonon_energy_meV": 29, "huang_rhys_factor": 28.2, "classical_barrier_to_nonradiative_capture_eV": 0.8, "emission_peak_if_radiative_eV": 1.61, "emission_width_at_300_K_eV": 0.5}}, "structure": {"origin_choice": 2, "cell": {"a": 13.066, "b": 20.901, "c": 21.098}, "sites": [["Sr", "8a", 0.125, 0.125, 0.125], ["Sr", "8b", 0.125, 0.125, 0.625], ["Sr", "16f", 0.125, 0.3717, 0.125], ["In", "32h", 0.0911, 0, 0.9464], ["In", "32h", 0.1242, 0.2507, 0.488], ["S", "32h", -0.0011, 0.0895, 0.9997], ["S", "32h", 0.006, 0.0016, 0.1565], ["S", "32h", 0.0014, 0.0888, 0.5], ["S", "32h", 0.0182, -0.0014, 0.6628]], "relaxed_in": "r²SCAN+rVV10", "starting_structure": "a measured one from the Crystallography Open Database"}, "ground_state": {"method": "r²SCAN+rVV10", "program": "our DFT code", "energy_above_hull_meV_per_atom": 0, "magnetic_order": "none"}, "notes_on_the_results": {"notes": ["Aligned by the mean electrostatic potential, HSE06's valence-band top lies 0.39 eV below r²SCAN+rVV10's, and its conduction-band bottom 0.17 eV above r²SCAN+rVV10's, whose gap is 2.66 eV with the supercell's settings. Unless it is said below, a deep level stays put while those edges move, so its depth changes by that edge's shift.", "At a charge of +1, it has 4 S at 2.36 to 2.43 Å, where In had 4 S at 2.42 to 2.51 Å. At a charge of 0, with one unpaired electron and 84% of the atoms' spin on one Sn and three S, it has 4 S at 2.55 to 2.60 Å, where In had 4 S at 2.42 to 2.51 Å. At a charge of −1, it has 4 S at 2.55 to 3.04 Å, where In had 4 S at 2.42 to 2.51 Å, and lies 0.3 Å off the site, and one S atom has moved 0.8 Å away from the defect's site.", "At a charge of 0 the defect can capture a hole from the valence-band top, which frees 2.42 eV. The atoms then move, by 3.8 amu^½ Å in mass-weighted distance, and give 0.81 eV to phonons, so the emission peaks at 1.61 eV. Of that relaxation, 0.17 eV is the correction for the cell's size, mostly for the ions' polarisation beyond it. The motion and its forces are only those within the cell. By the forces that set off that motion, the phonons' mean energy is 29 meV, and so the Huang–Rhys factor is 28. That makes the band 0.36 eV wide at half its height in the cold, and 0.50 eV at 300 K. The two states' parabolas cross 0.80 eV up, which is the classical barrier to capture without light. Any error in HSE06's gap passes into these energies. Stiff modes rule the phonons' mean energy, so the Huang–Rhys factor is a lower bound. In our tests in GaN, this method's emission peaks were 0.15 to 0.9 eV too low.", "With the Fermi level less than 1.50 eV above the valence-band top its energy is below zero, so it would form until it had pushed the Fermi level back.", "The charge 0 is stable by only 0.03 eV, which is within this method's error, so it may not be stable at all. Only the nearest neighbours are listed, so longer bonds may be left out. HSE06 often makes so wide a gap too narrow, by a few tenths of an eV or, in the widest, by over 2 eV, so levels may lie further from one edge or both than is given, and one just inside the true gap may be missed. The edges' error also passes into the formation energies of charged states, and of those with a shallow or localised carrier."], "on_the_method": {"known_error": "Twenty donors' levels were 0.15 eV from measured ones on average, but the seven deeper than 0.1 eV were 0.4 off and the worst 1.4; formation energies were 0.5 eV off for Schottky and Frenkel pairs, nearly all in halides, and a like calculation of neutral oxygen vacancies was 0.8 eV off."}}, "run_times": {"this_property": ["Our DFT code, r²SCAN single point, 2 runs (56 atoms): 15 s (2×2×2 k-mesh) and 24 s (3×3×3 k-mesh) on 16 vCPUs (AMD EPYC).", "Our DFT code, r²SCAN single point with band energies, 2 runs (56 atoms, 2×2×2 k-mesh): 33 s (bands at 11 k-points) and 68 s (bands at 36 k-points) on 16 vCPUs (AMD EPYC).", "Our DFT code, HSE06 single point with band energies (56 atoms, 4 k-points, bands at 2 k-points): 4.2 min on 32 vCPUs (AMD EPYC).", "Our DFT code, r²SCAN single point with band energies (56 atoms, 3×3×3 k-mesh, bands at 4 k-points): 26 s on 16 vCPUs (AMD EPYC).", "Our DFT code, r²SCAN DFPT Γ-point phonons, permittivity and Born charges with their ground state (56 atoms, 16 k-points, further k-points of its own for the field's response): 10 min on 16 vCPUs (AMD EPYC).", "pydefect, finite-size charge corrections, 13 runs: 2 to 3 s each on 4 vCPUs, summing to 29 s.", "Its runs, timed or not, include those on the perfect crystal, and any on an element, but not those behind its hull of competing phases."]}}